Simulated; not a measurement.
{"formula": "Ba3Ge2B6O16", "space_group": "P-1", "property": "infrared spectrum", "method": {"name": "r²SCAN, from the harmonic vibrations at Γ and the Born charges", "program": "dft", "known_error": "In our tests of r²SCAN on 200 measured infrared and Raman lines of 41 crystals, half of the frequencies were within 1.6% and nine in ten within 7%, soft ones worst, but no intensity was compared with a measurement."}, "notes": ["By symmetry, the optical modes are 39Ag, seen in Raman spectra alone; and 39Au, seen in infrared spectra alone.", "Only a few kinds of bond are examined in naming a mode's motion, so it may also stretch others.", "The lines are at their harmonic, transverse frequencies. Stability away from Γ wasn't calculated. Intensities are areas, averaged over directions and for a mole of the formula as it's written. A relative one has the largest as 100, and is null where symmetry forbids the line. Only the main shares of the kinetic energy are given.", "The remaining notes are on the crystal's structure and ground state.", "The gap in r²SCAN is typically 20 to 30% too narrow, by our tests."], "caution": "Some of these results are doubtful; see the notes after them.", "structure": {"cell": {"a": 5.107, "b": 7.649, "c": 8.636, "alpha": 77.4, "beta": 77.34, "gamma": 88.23}, "sites": [["Ba", "1a", 0, 0, 0], ["Ba", "2i", 0.1185, 0.5788, 0.7406], ["Ge", "2i", 0.2708, 0.1696, 0.558], ["B", "2i", 0.3093, 0.7559, 0.2948], ["B", "2i", 0.4604, 0.3044, 0.9729], ["B", "2i", 0.4702, 0.0918, 0.2464], ["O", "2i", 0.0178, 0.7178, 0.3717], ["O", "2i", 0.1944, 0.3221, 0.9956], ["O", "2i", 0.2673, 0.1765, 0.3556], ["O", "2i", 0.2899, 0.9555, 0.6783], ["O", "2i", 0.3668, 0.9392, 0.2034], ["O", "2i", 0.3707, 0.6333, 0.1805], ["O", "2i", 0.4129, 0.7749, 0.9027], ["O", "2i", 0.4604, 0.7031, 0.4261]], "relaxed_in": "r²SCAN", "starting_structure": "a measured one from the Crystallography Open Database"}, "values": {"infrared_active_lines": 39, "strongest_line_cm-1": 914, "its_intensity_km_per_mol": 3295, "total_intensity_km_per_mol": 22039, "highest_polar_longitudinal_frequency_cm-1": 1430, "lines": [{"frequency_cm-1": 65, "symmetry": "Au", "relative_intensity": 2, "raman_active": false, "kinetic_energy": "O 47%, Ba 45%"}, {"frequency_cm-1": 66, "symmetry": "Ag", "relative_intensity": null, "raman_active": true, "kinetic_energy": "O 37%, Ba 34%, Ge 25%"}, {"frequency_cm-1": 79, "symmetry": "Ag", "relative_intensity": null, "raman_active": true, "kinetic_energy": "Ba 93%"}, {"frequency_cm-1": 87, "symmetry": "Au", "relative_intensity": 1, "raman_active": false, "kinetic_energy": "Ba 83%"}, {"frequency_cm-1": 91, "symmetry": "Ag", "relative_intensity": null, "raman_active": true, "kinetic_energy": "Ba 52%, O 36%"}, {"frequency_cm-1": 93, "symmetry": "Au", "relative_intensity": 0, "raman_active": false, "kinetic_energy": "Ba 71%, O 20%"}, {"frequency_cm-1": 106, "symmetry": "Ag", "relative_intensity": null, "raman_active": true, "kinetic_energy": "O 54%, Ba 24%, Ge 18%"}, {"frequency_cm-1": 107, "symmetry": "Au", "relative_intensity": 2, "raman_active": false, "kinetic_energy": "Ba 62%, O 24%"}, {"frequency_cm-1": 111, "symmetry": "Au", "relative_intensity": 6, "raman_active": false, "kinetic_energy": "Ba 45%, O 38%"}, {"frequency_cm-1": 121, "symmetry": "Ag", "relative_intensity": null, "raman_active": true, "kinetic_energy": "Ba 74%"}, {"frequency_cm-1": 123, "symmetry": "Au", "relative_intensity": 6, "raman_active": false, "kinetic_energy": "Ba 50%, O 33%"}, {"frequency_cm-1": 138, "symmetry": "Au", "relative_intensity": 4, "raman_active": false, "kinetic_energy": "Ba 56%, O 38%"}, {"frequency_cm-1": 153, "symmetry": "Ag", "relative_intensity": null, "raman_active": true, "kinetic_energy": "O 47%, Ge 37%"}, {"frequency_cm-1": 157, "symmetry": "Ag", "relative_intensity": null, "raman_active": true, "kinetic_energy": "O 77%", "motion": "bends B₆O₁₆ groups"}, {"frequency_cm-1": 165, "symmetry": "Au", "relative_intensity": 2, "raman_active": false, "kinetic_energy": "O 64%, Ba 27%", "motion": "bends B₆O₁₆ groups"}, {"frequency_cm-1": 183, "symmetry": "Ag", "relative_intensity": null, "raman_active": true, "kinetic_energy": "O 82%", "motion": "bends B₆O₁₆ groups"}, {"frequency_cm-1": 190, "symmetry": "Ag", "relative_intensity": null, "raman_active": true, "kinetic_energy": "O 70%, Ge 22%"}, {"frequency_cm-1": 212, "symmetry": "Ag", "relative_intensity": null, "raman_active": true, "kinetic_energy": "O 80%"}, {"frequency_cm-1": 213, "symmetry": "Au", "relative_intensity": 9, "raman_active": false, "kinetic_energy": "O 81%", "motion": "bends B₆O₁₆ groups"}, {"frequency_cm-1": 234, "symmetry": "Au", "relative_intensity": 6, "raman_active": false, "kinetic_energy": "O 75%", "motion": "bends B₆O₁₆ groups"}, {"frequency_cm-1": 245, "symmetry": "Au", "relative_intensity": 4, "raman_active": false, "kinetic_energy": "O 86%", "motion": "bends B₆O₁₆ groups"}, {"frequency_cm-1": 248, "symmetry": "Ag", "relative_intensity": null, "raman_active": true, "kinetic_energy": "O 86%", "motion": "bends B₆O₁₆ groups"}, {"frequency_cm-1": 260, "symmetry": "Au", "relative_intensity": 6, "raman_active": false, "kinetic_energy": "O 65%, Ge 25%", "motion": "bends B₆O₁₆ groups"}, {"frequency_cm-1": 271, "symmetry": "Ag", "relative_intensity": null, "raman_active": true, "kinetic_energy": "O 81%", "motion": "bends B₆O₁₆ groups"}, {"frequency_cm-1": 284, "symmetry": "Au", "relative_intensity": 5, "raman_active": false, "kinetic_energy": "O 81%", "motion": "bends B₆O₁₆ groups"}, {"frequency_cm-1": 295, "symmetry": "Ag", "relative_intensity": null, "raman_active": true, "kinetic_energy": "O 64%, Ge 26%", "motion": "bends B₆O₁₆ groups"}, {"frequency_cm-1": 309, "symmetry": "Au", "relative_intensity": 11, "raman_active": false, "kinetic_energy": "O 65%, Ge 29%", "motion": "bends B₆O₁₆ groups"}, {"frequency_cm-1": 310, "symmetry": "Ag", "relative_intensity": null, "raman_active": true, "kinetic_energy": "O 71%, Ge 24%", "motion": "bends B₆O₁₆ groups"}, {"frequency_cm-1": 318, "symmetry": "Ag", "relative_intensity": null, "raman_active": true, "kinetic_energy": "O 82%", "motion": "bends B₆O₁₆ groups"}, {"frequency_cm-1": 320, "symmetry": "Au", "relative_intensity": 9, "raman_active": false, "kinetic_energy": "O 64%, Ge 27%", "motion": "bends B₆O₁₆ groups"}, {"frequency_cm-1": 363, "symmetry": "Au", "relative_intensity": 1, "raman_active": false, "kinetic_energy": "O 90%", "motion": "bends B₆O₁₆ groups"}, {"frequency_cm-1": 368, "symmetry": "Ag", "relative_intensity": null, "raman_active": true, "kinetic_energy": "O 77%", "motion": "bends B₆O₁₆ groups"}, {"frequency_cm-1": 386, "symmetry": "Au", "relative_intensity": 2, "raman_active": false, "kinetic_energy": "O 91%", "motion": "bends B₆O₁₆ groups"}, {"frequency_cm-1": 395, "symmetry": "Ag", "relative_intensity": null, "raman_active": true, "kinetic_energy": "O 72%, Ge 16%", "motion": "bends B₆O₁₆ groups"}, {"frequency_cm-1": 413, "symmetry": "Ag", "relative_intensity": null, "raman_active": true, "kinetic_energy": "O 92%", "motion": "bends B₆O₁₆ groups"}, {"frequency_cm-1": 418, "symmetry": "Au", "relative_intensity": 0, "raman_active": false, "kinetic_energy": "O 89%", "motion": "bends B₆O₁₆ groups"}, {"frequency_cm-1": 455, "symmetry": "Ag", "relative_intensity": null, "raman_active": true, "kinetic_energy": "O 88%", "motion": "bends B₆O₁₆ groups"}, {"frequency_cm-1": 458, "symmetry": "Au", "relative_intensity": 5, "raman_active": false, "kinetic_energy": "O 75%", "motion": "bends B₆O₁₆ groups"}, {"frequency_cm-1": 511, "symmetry": "Ag", "relative_intensity": null, "raman_active": true, "kinetic_energy": "O 87%", "motion": "bends B₆O₁₆ groups"}, {"frequency_cm-1": 525, "symmetry": "Au", "relative_intensity": 3, "raman_active": false, "kinetic_energy": "O 90%", "motion": "bends B₆O₁₆ groups"}, {"frequency_cm-1": 547, "symmetry": "Ag", "relative_intensity": null, "raman_active": true, "kinetic_energy": "O 85%", "motion": "bends B₆O₁₆ groups"}, {"frequency_cm-1": 548, "symmetry": "Au", "relative_intensity": 3, "raman_active": false, "kinetic_energy": "O 83%", "motion": "bends B₆O₁₆ groups"}, {"frequency_cm-1": 583, "symmetry": "Au", "relative_intensity": 11, "raman_active": false, "kinetic_energy": "O 76%, B 23%", "motion": "bends B₆O₁₆ groups"}, {"frequency_cm-1": 589, "symmetry": "Ag", "relative_intensity": null, "raman_active": true, "kinetic_energy": "O 80%, B 16%", "motion": "bends B₆O₁₆ groups"}, {"frequency_cm-1": 606, "symmetry": "Au", "relative_intensity": 10, "raman_active": false, "kinetic_energy": "O 81%, B 16%", "motion": "bends B₆O₁₆ groups"}, {"frequency_cm-1": 615, "symmetry": "Ag", "relative_intensity": null, "raman_active": true, "kinetic_energy": "O 83%, B 16%", "motion": "bends B₆O₁₆ groups"}, {"frequency_cm-1": 643, "symmetry": "Ag", "relative_intensity": null, "raman_active": true, "kinetic_energy": "O 92%", "motion": "bends B₆O₁₆ groups"}, {"frequency_cm-1": 652, "symmetry": "Au", "relative_intensity": 0, "raman_active": false, "kinetic_energy": "O 91%", "motion": "bends B₆O₁₆ groups"}, {"frequency_cm-1": 678, "symmetry": "Au", "relative_intensity": 4, "raman_active": false, "kinetic_energy": "B 48%, O 48%", "motion": "bends B₆O₁₆ groups"}, {"frequency_cm-1": 719, "symmetry": "Ag", "relative_intensity": null, "raman_active": true, "kinetic_energy": "O 61%, B 34%", "motion": "bends B₆O₁₆ groups"}, {"frequency_cm-1": 749, "symmetry": "Ag", "relative_intensity": null, "raman_active": true, "kinetic_energy": "O 68%, B 21%", "motion": "bends B₆O₁₆ groups"}, {"frequency_cm-1": 750, "symmetry": "Au", "relative_intensity": 10, "raman_active": false, "kinetic_energy": "O 68%, B 23%", "motion": "bends B₆O₁₆ groups"}, {"frequency_cm-1": 761, "symmetry": "Ag", "relative_intensity": null, "raman_active": true, "kinetic_energy": "B 66%, O 32%", "motion": "bends B₆O₁₆ groups"}, {"frequency_cm-1": 765, "symmetry": "Au", "relative_intensity": 10, "raman_active": false, "kinetic_energy": "O 56%, B 39%", "motion": "bends B₆O₁₆ groups"}, {"frequency_cm-1": 779, "symmetry": "Au", "relative_intensity": 11, "raman_active": false, "kinetic_energy": "O 61%, B 31%", "motion": "bends B₆O₁₆ groups"}, {"frequency_cm-1": 782, "symmetry": "Ag", "relative_intensity": null, "raman_active": true, "kinetic_energy": "O 82%", "motion": "stretches Ge–O"}, {"frequency_cm-1": 821, "symmetry": "Au", "relative_intensity": 48, "raman_active": false, "kinetic_energy": "O 66%, B 32%", "motion": "stretches B–O"}, {"frequency_cm-1": 823, "symmetry": "Ag", "relative_intensity": null, "raman_active": true, "kinetic_energy": "O 70%, B 24%", "motion": "bends B₆O₁₆ groups"}, {"frequency_cm-1": 840, "symmetry": "Au", "relative_intensity": 95, "raman_active": false, "kinetic_energy": "B 53%, O 46%", "motion": "stretches B–O antisymmetrically"}, {"frequency_cm-1": 852, "symmetry": "Ag", "relative_intensity": null, "raman_active": true, "kinetic_energy": "B 56%, O 42%", "motion": "stretches B–O"}, {"frequency_cm-1": 852, "symmetry": "Au", "relative_intensity": 12, "raman_active": false, "kinetic_energy": "O 53%, B 43%", "motion": "stretches B–O"}, {"frequency_cm-1": 855, "symmetry": "Ag", "relative_intensity": null, "raman_active": true, "kinetic_energy": "O 55%, B 44%", "motion": "stretches B–O"}, {"frequency_cm-1": 871, "symmetry": "Au", "relative_intensity": 48, "raman_active": false, "kinetic_energy": "O 59%, B 38%", "motion": "stretches B–O"}, {"frequency_cm-1": 877, "symmetry": "Ag", "relative_intensity": null, "raman_active": true, "kinetic_energy": "B 64%, O 34%", "motion": "stretches B–O"}, {"frequency_cm-1": 883, "symmetry": "Ag", "relative_intensity": null, "raman_active": true, "kinetic_energy": "B 60%, O 38%", "motion": "stretches B–O"}, {"frequency_cm-1": 914, "symmetry": "Au", "relative_intensity": 100, "raman_active": false, "kinetic_energy": "B 68%, O 31%", "motion": "stretches B–O"}, {"frequency_cm-1": 952, "symmetry": "Ag", "relative_intensity": null, "raman_active": true, "kinetic_energy": "O 73%, B 26%", "motion": "stretches B–O"}, {"frequency_cm-1": 991, "symmetry": "Au", "relative_intensity": 4, "raman_active": false, "kinetic_energy": "O 58%, B 42%", "motion": "stretches B–O"}, {"frequency_cm-1": 1002, "symmetry": "Ag", "relative_intensity": null, "raman_active": true, "kinetic_energy": "O 57%, B 42%", "motion": "stretches B–O"}, {"frequency_cm-1": 1018, "symmetry": "Au", "relative_intensity": 49, "raman_active": false, "kinetic_energy": "B 52%, O 48%", "motion": "stretches B–O"}, {"frequency_cm-1": 1041, "symmetry": "Au", "relative_intensity": 26, "raman_active": false, "kinetic_energy": "O 70%, B 29%", "motion": "stretches B–O"}, {"frequency_cm-1": 1059, "symmetry": "Au", "relative_intensity": 30, "raman_active": false, "kinetic_energy": "B 66%, O 33%", "motion": "stretches B–O"}, {"frequency_cm-1": 1079, "symmetry": "Ag", "relative_intensity": null, "raman_active": true, "kinetic_energy": "O 51%, B 49%", "motion": "stretches B–O"}, {"frequency_cm-1": 1095, "symmetry": "Ag", "relative_intensity": null, "raman_active": true, "kinetic_energy": "B 69%, O 31%", "motion": "stretches B–O symmetrically"}, {"frequency_cm-1": 1229, "symmetry": "Ag", "relative_intensity": null, "raman_active": true, "kinetic_energy": "B 66%, O 34%", "motion": "stretches B–O"}, {"frequency_cm-1": 1244, "symmetry": "Au", "relative_intensity": 35, "raman_active": false, "kinetic_energy": "B 69%, O 30%", "motion": "stretches B–O"}, {"frequency_cm-1": 1371, "symmetry": "Au", "relative_intensity": 75, "raman_active": false, "kinetic_energy": "B 73%, O 27%", "motion": "stretches B–O"}, {"frequency_cm-1": 1372, "symmetry": "Ag", "relative_intensity": null, "raman_active": true, "kinetic_energy": "B 72%, O 28%", "motion": "stretches B–O"}]}, "ground_state": {"method": "r²SCAN", "program": "dft", "energy_above_hull_meV_per_atom": 0, "magnetic_order": "none"}, "notes_on_the_results": {"notes": ["The second strongest line, at 840 cm⁻¹, is 95% as strong as the strongest, so a small error could make them change places.", "The Born charges, as means over directions and each element's atoms, are 2.74 for Ba, 3.18 for Ge, 2.41 for B and −1.81 for O. A line's dipole needn't follow from the mean Born charges, since their principal values run from 0.83 to 2.98 for B and from −2.95 to −1.02 for O."]}, "run_times": {"this_property": ["r²SCAN DFPT Γ-point phonons, permittivity and Born charges with their ground state (27 atoms, 36 k-points, further k-points of its own for the field's response): 72 s on 16 vCPUs (AMD EPYC)."]}}